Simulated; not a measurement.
{"formula": "NaMnPaSe4", "space_group": "Imma", "property": "Bader charges", "method": {"name": "r²SCAN+rVV10, with Bader's analysis of the density", "program": "our DFT code", "known_error": "In our tests on over 100 crystals, our DFT code's and VASP's mean charges of an element differed by 0.01 e in the median, and by about 0.3 e at most, in perchlorates, where our DFT code's match a calculation with all the electrons."}, "notes": ["A Bader charge is not an oxidation state: in a salt it's usually smaller, and in an alloy it also counts how the atoms share the space.", "Our own script averages the atoms' charges, and gives any maximum of the density on a bond between two like atoms of a non-metal or metalloid to those atoms.", "The values leave out spin–orbit coupling.", "The remaining notes are on the crystal's structure and ground state.", "Few compounds of Pa have been made, so a missing competing phase is likelier than usual.", "Without a U, the gap in r²SCAN+rVV10 of a compound with moments on an open d shell can be several times too narrow.", "With spin–orbit coupling a gap in r²SCAN+rVV10 is usually too narrow, so it needn't be nearer the real one than the gap without.", "r²SCAN+rVV10 can choose the wrong magnetic order, or give one to a crystal that really has none."], "caution": "The crystal's structure or ground state is in some doubt; see the notes after the results.", "values": {"mean_charges_e": {"Na": 0.84, "Mn": 1.19, "Pa": 2.17, "Se": -1.05}, "mean_basin_volumes_Å3": {"Na": 9.5, "Mn": 12.6, "Pa": 20.5, "Se": 35.0}}, "structure": {"cell": {"a": 8.16, "b": 8.861, "c": 10.106}, "sites": [["Na", "4e", 0, 0.25, 0.6801], ["Mn", "4c", 0.25, 0.25, 0.25], ["Pa", "4a", 0, 0, 0], ["Se", "8h", 0, 0.0539, 0.2646], ["Se", "8i", 0.2156, 0.25, 0.9796]], "relaxed_in": "r²SCAN+rVV10", "starting_structure": "a calculated one from the Alexandria database"}, "ground_state": {"method": "r²SCAN+rVV10", "program": "our DFT code", "energy_above_hull_meV_per_atom": 50, "magnetic_order": "antiferromagnetic"}, "notes_on_the_results": {"notes": ["The remaining notes are on the crystal's structure and ground state.", "The ground state's band edges weren't searched for again with spin–orbit coupling, so its gap with that may be too wide."]}, "run_times": {"this_property": ["Our DFT code, r²SCAN+rVV10 single point with Bader charges (28 atoms, 54 k-points, spin-polarised): 3.2 min on 16 vCPUs (Intel Xeon)."]}}